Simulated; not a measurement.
{"formula": "MoNi2Pd6", "space_group": "C2/m", "property": "orbital make-up of the electronic states", "method": {"name": "r²SCAN, with Löwdin's projections of the states", "program": "our DFT code", "known_error": "In our tests on 61 crystals, our DFT code and VASP agreed within 0.05 eV on a centre and 1 point on a share nine times in ten, but another choice of orbitals often changes a share by 10 to 60% of itself, and typically moves a centre by 0.1 eV, or by 0.3 for an early metal's d and 0.7 for a metal's p."}, "notes": ["Our DFT code projects the states on free atoms' orbitals, made orthogonal by Löwdin's method, and our own script averages over energy, so counts and shares are approximate.", "A shell's centre is the mean energy of the middle 80% of its filled states, over all its element's atoms, and its marks are the means around their 10% and 90% points. Its count includes its share of the bonds, so a formally empty shell has one too.", "Energies are from the Fermi level, and states are counted down to −12 eV, or −17 for Mo 4d. A shell may have gaps between its marks, so its centre is a mean and needn't be a level. Weight in a distant band can pull a mark far out, and the centre too.", "Densities of states are of both spins, and are converged to about 5%, except beside narrow peaks and in dips. Those at the Fermi level are averaged over about 0.1 eV, so beside a steep edge they take in its tail.", "The rest of the states lies in shells that aren't named, such as most elements' outer s, or in no orbital, as between the atoms. Most metals' empty p shells aren't projected on, so their neighbours' counts and shares take in part of that weight.", "The remaining notes are on the crystal's structure and ground state.", "r²SCAN can give a metal moments that are too large, or that the real one lacks, and can choose the wrong order."], "caution": "The crystal's structure or ground state is in some doubt; see the notes after the results.", "structure": {"cell": {"a": 11.745, "b": 2.725, "c": 8.129, "beta": 103.88}, "sites": [["Mo", "2a", 0, 0, 0], ["Ni", "4i", 0.3381, 0, 0.7869], ["Pd", "4i", 0.0072, 0, 0.3265], ["Pd", "4i", 0.3283, 0, 0.4364], ["Pd", "4i", 0.3337, 0, 0.1091]], "relaxed_in": "r²SCAN", "starting_structure": "a calculated one from the Alexandria database"}, "values": {"filled_shells": {"Mo 4d": {"electrons_per_atom": 5.1, "centre_eV": -3.14, "lower_mark_eV": -5.4, "upper_mark_eV": -0.6}, "Ni 3d": {"electrons_per_atom": 8.8, "centre_eV": -1.69, "lower_mark_eV": -3.6, "upper_mark_eV": -0.5}, "Pd 4d": {"electrons_per_atom": 9.3, "centre_eV": -3.0, "lower_mark_eV": -5.0, "upper_mark_eV": -0.8}}, "states_at_the_fermi_level_per_eV_per_atom": 1.03, "mean_states_per_eV_per_atom_in_ranges_from_the_fermi_level": {"−1.5 to 0 eV": 1.63, "−0.3 to 0 eV": 1.17, "0 to 0.3 eV": 0.94, "0 to 1.5 eV": 0.66}, "shares_at_the_fermi_level_percent": {"Pd 4d": 49, "Ni 3d": 29, "Mo 4d": 13, "the rest": 9}, "states_at_the_fermi_level_per_eV_per_atom_of_its_element": {"Mo 4d": 1.22, "Ni 3d": 1.32, "Pd 4d": 0.75}}, "ground_state": {"method": "r²SCAN", "program": "our DFT code", "energy_above_hull_meV_per_atom": 81, "magnetic_order": "antiferromagnetic", "kind_of_order_is_decided_in_this_method": false}, "notes_on_the_results": {"notes": ["Within 1.5 eV of the Fermi level the density of states, per eV and atom and averaged over about 0.1 eV, is highest (1.89) at −1.30 eV. Within 1.5 eV of the Fermi level it is lowest (0.39) at the upper end of that range.", "The remaining notes are on the crystal's structure and ground state.", "The magnetic order is undecided, since the lowest states are too close to rank with confidence."]}, "run_times": {"this_property": ["Our DFT code, r²SCAN single point with density of states (18 atoms, 13×13×13 k-mesh, 25×25×25 k-mesh for the density of states, spin-polarised): 35 min on 32 vCPUs (Intel Xeon)."]}}